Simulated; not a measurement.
{"formula": "Ag5Au2Zn5", "space_group": "C2/m", "property": "optical response and colour of a metal", "method": {"name": "r²SCAN", "program": "dft", "known_error": "In our tests on 21 metals, its reflectance near 633 nm missed the measured one by 4 percentage points in the median, but by 19 to 28 in copper, TiN and AuAl₂, and in an earlier test by 38 in VN."}, "notes": ["The spectrum is that of independent particles, without local fields or spin–orbit coupling. The free electrons' damping isn't calculated, but taken as 0.1 eV. The transitions between bands are smeared by 0.1 eV, and their lifetimes, which would smooth peaks and dips, are left out.", "A reflectance is a flat surface's at normal incidence, and the colour is that of its mirror reflection in daylight. They and ε are means over polarisations. The film is free-standing and has that mean ε, and the sunlight is AM1.5G. The sphere is far smaller than the wavelength, and a value for a range is a mean over photon energy. The dip is the lowest clear local minimum from 390 to 750 nm, and its place is only rough.", "r²SCAN puts the filled d bands of Ag too high, so any transitions from them begin too low, in a true metal by some tenths of an eV.", "The lowest plasmon is taken as the first energy at which ε₁ rises through zero with an ε₂ under 2, or under 5 if that zero is sharp."], "values": {"unscreened_plasma_energy_of_free_electrons_eV": 7.81, "least_unscreened_plasma_energy_over_polarisations_eV": 7.07, "polarisation_of_plasmon_and_onset": "in the direction in which the crystal conducts best", "lowest_plasmon_eV": null, "interband_onset_eV": null, "reflectance_percent": {"450 nm": 60, "550 nm": 74, "633 nm": 84, "650 nm": 85}, "permittivity_at_633_nm": {"ε1": -17, "ε2": 7.4}, "dip_in_reflectance": {"wavelength_nm": 480, "reflectance_percent": 59}, "interband_ε2": {"0.5 eV": 84, "0.75 eV": 41, "1 eV": 28, "1.25 eV": 19, "1.5 eV": 11, "2 eV": 6.4, "3 eV": 9.1, "5 eV": 3.5}, "plasmonic_quality_−ε1/ε2_at_633_nm": 2.3, "colour_CIELAB": {"L*": 89, "a*": 5, "b*": 12, "C*": 13}, "sunlight_absorbed_by_an_opaque_piece_percent": 19, "daylight_through_a_10_nm_film_percent": 39, "width_of_hyperbolic_range_eV": 0.0, "absorption_of_a_small_sphere_in_water_um2_per_um3": {"400 to 700 nm": 20, "700 to 1350 nm": 1.5}, "mean_interband_ε2_from_800_to_2500_nm": 32}, "structure": {"cell": {"a": 13.222, "b": 4.487, "c": 7.691, "beta": 122.97}, "sites": [["Ag", "2a", 0, 0, 0], ["Ag", "4i", 0.0819, 0, 0.4262], ["Ag", "4i", 0.1787, 0, 0.862], ["Au", "4i", 0.3426, 0, 0.7083], ["Zn", "2d", 0, 0.5, 0.5], ["Zn", "4i", 0.2618, 0, 0.2881], ["Zn", "4i", 0.4231, 0, 0.1094]], "relaxed_in": "r²SCAN", "starting_structure": "a calculated one from the Alexandria database"}, "ground_state": {"method": "r²SCAN", "program": "dft", "energy_above_hull_meV_per_atom": 25, "magnetic_order": "none"}, "notes_on_the_results": {"notes": ["The free electrons' plasma energy is 7.81 eV (8.2 at 4° from a, 8.1 along b and 7.1 nearly perpendicular to the ab plane). The plasmon is given for light polarised in the direction in which the crystal conducts best. That polarisation's ε₁ first rises through zero at 7.08 eV, but with an ε₂ of 2.6 that is too damped to count as a plasmon. With such a loss a zero counts only if its width is under a fifth of its energy, and this one's width is more than that energy. That polarisation has no plasmon up to 22 eV.", "Up to 8 eV, the mean ε₂ of the transitions between bands has a local peak of 9.7 at 2.7 eV. For light polarised in the direction in which the crystal conducts best, the ε₂ of the transitions between bands is already over 1 at 0.3 eV, the lowest energy that is looked at, so no onset is given.", "At 633 nm, depending on the polarisation, the reflectance runs from 78 to 88%, a contrast of 10 points.", "The absorption of a small sphere of it in water has no strong, clear peak between 0.5 and 5 eV, but rises to 127 μm² per μm³ by 5 eV. The sphere's plasmon needs ε₁ near −3.5 and a small ε₂.", "From 7.09 eV to 7.29 eV, ε₁ is negative for one polarisation and positive for another. But to count as hyperbolic it has to be larger in size than ε₂ in both, and no such range is 0.05 eV wide. Within that stretch it comes nearest at 7.17 eV, where ε is −0.04 + 2.6i at 49° from c and 0.04 + 2.6i at 16° from a."]}, "run_times": {"this_property": ["r²SCAN single point with independent-particle optics (12 atoms, 320 k-points, 80-point k-mesh for the optics, 157 bands, k·p interpolation between the k-points): 45 s on 16 vCPUs (AMD EPYC)."]}}